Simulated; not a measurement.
{"film": "Rh", "face": "Rh(111)", "precursor": "Rh(CH2CHCHCH2)Cp", "co_reactants": ["HCHO"], "abbreviations": {"CpH": "cyclopentadiene, C5H6", "Cp": "cyclopentadienyl, C5H5"}, "about": "A calculated cycle of thermal atomic layer deposition (ALD), in growth on one face of the film itself, so it says nothing of nucleation on another material. Its values are calculated, and use a measurement only where they say so. The precursor and the process may never have been tried, and volatility wasn't calculated. * marks an adsorbed species, (g) a gas and (s) a solid. Formulas show which atoms are joined, and no multiple bonds.", "caveat": "In rev-vdW-DF2's tests of this slab with Cl, CO and an adatom, a finer k-mesh than the energies' moved an energy of adsorption by up to 0.01 eV (0.6%), a wider cell (where the site was the same) by 0.04 eV (2.1%), and more held layers by 0.06 eV (3.0%), where the percentages are of those energies' mean size. The clean slab has no moment in rev-vdW-DF2, but r²SCAN+rVV10 has a magnetic state that is 3 meV an atom lower, which isn't used.", "series": ["Thermal ALD on Rh(111) with HCHO, in which the metal's precursor changes", "Thermal ALD on Rh(111) from Rh(CH2CHCHCH2)Cp, in which the co-reactant changes", "Thermal ALD from Rh(CH2CHCHCH2)Cp and HCHO, in which the film or its face changes"], "conditions": "Rh(CH2CHCHCH2)Cp at 10 Pa for 2 s, then HCHO at 100 Pa for 10 s, each followed by 5 s in vacuum.", "method": {"slab": "The slab was cut from the crystal at rev-vdW-DF2's lattice (a = 3.811 Å), and is 6.6 Å thick, with its lowest 50% of atoms held.", "dft": "Plane-wave PAW DFT in our DFT code. Each adsorbed fragment and each step was calculated alone on a slab about 11 to 14 Å wide. Learned potentials proposed poses and paths, and rev-vdW-DF2 gave the structures and the adsorbates' harmonic vibrations. r²SCAN+rVV10, optB88-vdW and RPBE are single points on those. optB88-vdW is close kin to rev-vdW-DF2, so their agreement shows little. RPBE has no dispersion, and can leave a molecule unbound on those structures, which acts as a false barrier to its landing, so its kinetics means little for bulky precursors.", "network": "The steps were listed by rule: the loss of each ligand, the scissions of small fragments, chosen transfers of H and of ligands, and the ways to volatile products. A step outside that list may be faster. A metal complex or silane that any of our cycles doses is taken only in the pose in which it lands, even where a step makes it on the face. Some have a form that is lower by 0.2 to about 2 eV, so such a step can be far too slow. A larger ligand breaks down only by the one or two routes that a rough search with the learned potential PET-MAD found easiest, and takes H in one order. That choice matters: for one Ru precursor, adding other cycles' carbon fragments cut the growth 7 to 600 times, and the precursor's own deposition thousands of times.", "rates": "Harmonic transition-state theory, on the adsorbates' own modes less a saddle's lowest, with those under 50 cm⁻¹ raised to that, and ideal gases with their full entropy. There's no tunnelling, and equivalent paths count once. Diffusion and a molecule's landing in its adsorbed state are assumed to have no barrier. An atom joins or leaves a solid, with no barrier, as a bare adatom. On a flat face a lone one usually lies well above the solid, so the last ligand may leave more easily at a real step or island. A metal atom can also do so with one of the face's O, as at a kink, and in a further run with one halogen. Either can give etching, which may or may not be real. Where DFT's layers of a compound film's own elements, or of Al or Zn, gather into islands, atoms also pass straight between those and the solids, which can speed etching as well as growth, though a step's values are a lone adatom's. Other atoms first have to leave theirs.", "simulation": "Our own mean-field rate equations, with 15 sites a nm² and nothing fitted to measurements, ran from the clean face for up to 100 cycles. Residues can go on building up for thousands, so even a growth that isn't marked as still changing may later fall, or stop. By-products never return, one with a metal, Si or B but no C or H leaves no faster than its vapour pressure in that functional allows (where it isn't also a reactant, and the calculated solids and 100 Pa of O2 can make it up; RPBE's is often many powers of ten above the others', and can give false etching), and the face keeps its structure. In a cycle, residues stay on top and block the face, and a solid that their chemical potentials favour is only noted. The precursor was also run by itself, on the steps that all its cycles on this face share, and once more with its metal's carbides, nitrides, oxides and phosphides free to grow and one atomic layer of the film within reach. Any carbon of its own can also become graphite, with no barrier, in a third such run, and in no other. In those three its own O, and its N except on a nitride, are crowded as its other fragments are. No other solid has a surface of its own, so the model can miss the growth of an oxide that ends a real window. The cycles ended sooner only where they repeated exactly, or were very slow to integrate. Any others are marked as still changing if their deposit varied by over 5% plus 0.005 atoms a nm² in the last 30, unless they swing. A swing's mean can depend on the time steps. Bare foreign adatoms that are under 1e-20 a site name no solid, unless the face also holds islands of them, or bare carbon chains.", "crowding": "A fragment's binding weakens as in DFT's layers of it, or of one with the same two or more atoms other than H, and steeply beyond the densest, which a small cell can make too sharp for a large ligand. Any other, and NH3, is raised by the layer's spreading pressure times its van der Waals footprint, and if it's volatile by at most its binding. Any attraction in DFT's layers is left out, unless single atoms gather into islands. A gas with a calculated vapour pressure counts as volatile above 1e-4 Pa, a sharp switch that can itself start or stop the growth. Only this cycle's own layers lend their curves, so another cycle on this face may crowd the same fragment differently. A molecule that may lie on top of the layer takes almost no room, so one that evaporates slowly can pile up past a layer. A metal complex's saddle is raised as its reactants are, and any other by the mean of its two sides. There are no hydrogen bonds between unlike species, so NH3 and H2O are hindered too much. In 5678 of our rev-vdW-DF2 calculations of a fragment or a saddle in a layer of another, made after this rule was chosen, the mean rise was 0.52 eV, and 0.80 eV by this rule, whose mean error was 0.50 eV (77% of the rises' mean size). 40% of those layers were of O, CO, Cl or F, and 75% on pure metals. A full layer can jam, since a step's products need their whole size in it, which can give a false lack of growth. Growth can be very sensitive to those sizes: making one residue 7% smaller cut one cycle's a hundredfold, and giving fragments that differ only in H their own sizes, in place of one, moved some onsets by over 200 K, in several functionals alike. The model also assumes that H crowds only H, that bare metal atoms crowd only each other, that a co-reactant's own O, N, halogen, Si, B, Al or Zn species crowd only each other (but for O beside a halide or oxide precursor), and that all the rest crowd each other. In DFT's layers those groups do crowd each other. The assumption stands in for a real layer's defects and for reactions on top of it, so the groups' amounts can add up to more than a real face holds. One further run has a single group. Where a layer was calculated in two cells, and its lone fragment binds more strongly in the wider one than in the narrower, that gain counts as part of the crowding here, also for the fragments that take its curve, and so isn't in the printed steps."}, "checks_against_measurements": ["This model missed our pass mark against published processes (70% of each outcome right, and temperatures within 50 K, better than guessing their median and 75% in order). So did an earlier version, whose cases guided its changes. It ran at its own doses, on flat faces, and is fitted to no case, but wasn't built blind to any. Growth counted, self-limited or not, at any temperature that the paper tried, unless one foreign solid stayed favoured. The figures are rev-vdW-DF2's. Its new cases are too few for a pass. Of 6 processes that grew the metal, it grew it in 3, but all of those are just old cases with one more dose. In 6 that grew an oxide or a nitride, it grew no metal, but nothing else either. For 7 precursors, its temperatures of decomposition were a mean 219 K from the published ones (42% of the absolute temperature; +162 K with its sign), or 120 K (23%; +40 K) if their carbon can become graphite, against 85 K for guessing their median. Many of the published ones are only upper bounds, and one is disputed. On the old cases, which are no test of the changes, it grew the metal in 19 of the 24 that did (RPBE in 4, and rev-vdW-DF2 in 2 if every adsorbate crowds every other), and wrongly in 3 of the 11 that didn't. It was off by 78 K (16%; +58 K) in 18 lowest reported temperatures of growth, against 47 K for guessing, and by 267 K (50%; +255 K) in 8 of decomposition, or 126 K (24%; +37 K) with graphite, against 86 K. Temperatures outside 50 to 650 °C count as those ends, and without graphite 9 of the 15 precursors didn't decompose below 650 °C. Most of the processes that grew the metal burn the ligands of Ru, Rh or Ir, and none confirms the model's growth from a chloride, or of a silicide or an aluminide.", "Against the tabulated enthalpies of 26 whole reactions of 12 precursors (halides, carbonyls and RuO₄), for each molecule of precursor, the mean absolute error was 1.57 eV (47% of the mean size) in rev-vdW-DF2, 1.59 (47%) in r²SCAN+rVV10, 1.94 (57%) in optB88-vdW and 1.76 (52%) in RPBE. Every one was too far uphill in every method, so the methods' spread doesn't show this error. VASP repeated three of them in all but RPBE, and was a further 0.05 to 0.36 eV uphill (2% to 13% of the error). In rev-vdW-DF2, 93 differences between them of over 0.3 eV (5.1 on average) were 15% off, and 95% had the right sign. So rev-vdW-DF2 missed our pass mark (0.5 eV and 15%). For 3 that burn two precursors' ligands, the mean absolute error was 5.53 eV (8.9% of the mean size) in rev-vdW-DF2, 4.46 (7.1%) in r²SCAN+rVV10, 5.67 (9.1%) in optB88-vdW and 4.88 (7.8%) in RPBE. So rev-vdW-DF2 missed our pass mark (the same).", "Against 15 barriers of small molecules on Ru, Rh, Ir and NiAl, derived from measurements (three are those of functionals that match molecular beams, one of them RPBE), the mean absolute error was 0.41 eV (46% of the mean size) in rev-vdW-DF2, 0.50 (55%) in r²SCAN+rVV10, 0.35 (39%) in optB88-vdW and 0.16 (18%) in RPBE. On average rev-vdW-DF2 put the 7 from the gas 0.56 eV (77%) too low, the 5 splittings on the surface 0.29 eV (31%) too low and the 3 recombinations 0.28 eV (22%) too high. In rev-vdW-DF2, 29 differences between them of over 0.2 eV (0.87 on average) were 58% off, and 86% had the right sign. So rev-vdW-DF2 missed our pass mark (0.2 eV and 25%, with differences under 50% off and 85% right in sign). RPBE met it. Trends between faces are barely tested. No measured case had a halogen, a precursor or a large ligand, or was on Mo or a silicide.", "Against 9 binding energies of H, O and small molecules on Ru, Rh and Ir, derived from measurements, the mean absolute error was 0.33 eV (29% of the mean size) in rev-vdW-DF2, 0.49 (43%) in r²SCAN+rVV10, 0.33 (29%) in optB88-vdW and 0.29 (25%) in RPBE. In rev-vdW-DF2, all of them were too strong. RPBE's error is mostly that of NH₃ and two alkanes, which it binds too weakly or not at all. In rev-vdW-DF2, 7 differences between them of over 0.2 eV (0.61 on average) were 25% off, and 100% had the right sign. So rev-vdW-DF2 missed our pass mark (0.2 eV and 25%, with differences under 50% off and 85% right in sign). Trends between faces are barely tested. No measured case had a halogen, a precursor or a large ligand, or was on Mo or a compound."], "this_network": {"fragments": 75, "steps": {"with a saddle": 109, "with an estimated top": 1}, "layers": 13}, "how_steps_are_given": "Each functional's list is the reaction energy and the barrier (electronic, in eV), and log10 of the rate constant per second at 200, 300 and 400 °C. All are for the bare face, and count from reactants that lie apart, so crowding changes them. A rate is the constant times each reactant's coverage, and a landing's is for one site at its dose's pressure. The bonds and the prefactor are rev-vdW-DF2's, and the prefactor goes with the electronic barrier at 300 °C. The lists of fastest steps rank only scissions, chosen transfers and desorption, and not additions or most other reverse steps, which may be faster.", "cycle": {"simulation": "rev-vdW-DF2's at 425 °C", "outcome": "self-limited growth, with solid C favoured", "its last cycle's balance for each Rh atom, to two figures, without traces but with side reactions, which an endless supply of gas can make huge": "Rh(CH2CHCHCH2)Cp(g) + 640000 HCHO(g) → Rh(s) + 0.076 CpH(g) + 0.077 CH2CHCHCH2(g) + 0.26 CO2(g) + 4.3 C2H2(g) + 640000 CO(g) + 640000 H2(g)", "route": "One closed route along that cycle's net flows, for one unit of Rh. Others run beside it, so its net reaction needn't be the balance.", "net": {"reaction": "Rh(CH2CHCHCH2)Cp(g) + 2 HCHO(g) → Rh(s) + 9/2 C2H2(g) + 2 CO(g) + 3 H2(g)", "electronic energy, and free energy at 200, 300 and 400 °C with each gas at 1 bar, in eV": {"rev-vdW-DF2": [10.2, 4.64, 3.67, 2.69], "r²SCAN+rVV10": [10.9, 5.34, 4.36, 3.38], "optB88-vdW": [9.77, 4.21, 3.24, 2.26], "RPBE": [9.34, 3.77, 2.8, 1.82]}, "agreement": "The functionals agree on the sign at 300 °C, where they differ by up to 1.56 eV, or 44% of its mean size.", "by_other_methods": {"about": "Enthalpy at 298 K, partly from measurement. The gases and the solid's free atoms are in each method, in Gaussians, with rev-vdW-DF2's vibrations. The atoms condense by their elements' measured enthalpies of sublimation (CRC Handbook, 2000), and a compound forms from its elements in rev-vdW-DF2. It has no spin–orbit coupling, whose lowering of a heavy atom would put deposition further downhill. No rate or simulation uses it. Against the tabulated enthalpies of 12 reductions of gaseous halides and oxides by H₂, the mean absolute error was 0.46 eV (20% of the mean size) in ωB97M-V, 0.55 (23%) in ωB97M(2) and 0.35 (15%) in CCSD(T). So ωB97M-V missed our pass mark (0.5 eV and 15%). On the 26 reactions by which the slabs' methods were checked, the mean absolute error was 0.72 eV (21% of the mean size) in ωB97M-V, 0.85 (25%) in ωB97M(2) and 0.32 (9.4%) in CCSD(T). On the 3 that burn ligands, the mean absolute error was 1.68 eV (2.7% of the mean size) in ωB97M-V, 1.68 (2.7%) in ωB97M(2) and 0.32 (2.1%) in CCSD(T) (on the 1 that gave a value). No scored case had Rh or Ir.", "enthalpy_at_25_°C_eV": {"CCSD(T)": 8.1, "ωB97M-V": 8.07, "ωB97M(2)": 8.59}}}, "doses": [{"dose": "Rh(CH2CHCHCH2)Cp", "sum": "Rh(CH2CHCHCH2)Cp(g) → Rh(s) + CCHCHCHC* + CCHCHC* + 3 H2(g)", "steps": [{"step": "Rh(CH2CHCHCH2)Cp(g) → Rh(CH2CHCHCH2)(Cp)*", "rev-vdW-DF2": [-2.83, 0.0, 3.7, 3.7, 3.7], "r²SCAN+rVV10": [-3.29, 0.0, 3.7, 3.7, 3.7], "optB88-vdW": [-2.8, 0.0, 3.7, 3.7, 3.7], "RPBE": [-0.57, 0.0, 3.7, 3.7, 3.5]}, {"step": "Rh(CH2CHCHCH2)(Cp)* → Rh(CH2CHCHCH)(Cp)* + H*", "note": "Its top is the highest of several saddles.", "rev-vdW-DF2": [-0.66, 0.63, 7.7, 8.6, 9.2], "r²SCAN+rVV10": [-0.72, 0.57, 8.3, 9.0, 9.6], "optB88-vdW": [-0.61, 0.76, 6.3, 7.4, 8.1], "RPBE": [-0.7, 0.95, 4.3, 5.7, 6.7], "bonds_at_the_saddle": "C–H 1.59 Å", "log10_prefactor": 14.1}, {"step": "Rh(CH2CHCHCH)(Cp)* → Rh(Cp)* + CH2CHCHCH*", "rev-vdW-DF2": [0.02, 0.17, 11.4, 11.6, 11.8], "r²SCAN+rVV10": [-0.01, 0.16, 11.4, 11.7, 11.9], "optB88-vdW": [0.01, 0.2, 11.1, 11.4, 11.6], "RPBE": [-0.16, 0.16, 11.5, 11.7, 11.9], "bonds_at_the_saddle": "Rh–C 2.63 Å", "log10_prefactor": 13.1}, {"step": "Rh(Cp)* → Rh* + (Cp)*", "note": "Its top is the highest of several saddles.", "rev-vdW-DF2": [0.07, 0.71, 4.7, 5.9, 6.7], "r²SCAN+rVV10": [0.01, 0.66, 5.2, 6.3, 7.1], "optB88-vdW": [0.13, 0.76, 4.1, 5.4, 6.3], "RPBE": [0.69, 1.3, -1.6, 0.7, 2.3], "bonds_at_the_saddle": "Rh–C 2.08 Å", "log10_prefactor": 12.1}, {"step": "(Cp)* → cyclo[CCHCHCHCH]* + H*", "rev-vdW-DF2": [0.69, 1.13, 2.8, 4.7, 6.0], "r²SCAN+rVV10": [0.66, 1.16, 2.6, 4.5, 5.9], "optB88-vdW": [0.74, 1.19, 2.3, 4.2, 5.6], "RPBE": [0.74, 1.19, 2.3, 4.2, 5.6], "bonds_at_the_saddle": "C–H 1.71 Å", "log10_prefactor": 14.7}, {"step": "cyclo[CCHCHCHCH]* → CHCHCHCHC*", "rev-vdW-DF2": [-0.57, 0.85, 4.3, 5.8, 6.9], "r²SCAN+rVV10": [-0.67, 0.87, 4.1, 5.6, 6.7], "optB88-vdW": [-0.51, 0.9, 3.8, 5.4, 6.5], "RPBE": [-0.5, 0.89, 3.9, 5.4, 6.6], "bonds_at_the_saddle": "C–C 1.98 Å", "log10_prefactor": 13.3}, {"step": "CHCHCHCHC* → CCHCHCHC* + H*", "rev-vdW-DF2": [-0.23, 0.39, 10.6, 11.1, 11.6], "r²SCAN+rVV10": [-0.3, 0.35, 11.0, 11.5, 11.9], "optB88-vdW": [-0.21, 0.42, 10.2, 10.8, 11.3], "RPBE": [-0.27, 0.37, 10.8, 11.3, 11.7], "bonds_at_the_saddle": "C–H 1.50 Å", "log10_prefactor": 14.5}, {"step": "CH2CHCHCH* → CH2CHCHC* + H*", "rev-vdW-DF2": [-0.17, 0.39, 10.1, 10.7, 11.1], "r²SCAN+rVV10": [-0.27, 0.33, 10.7, 11.2, 11.5], "optB88-vdW": [-0.09, 0.47, 9.2, 9.9, 10.4], "RPBE": [-0.13, 0.43, 9.6, 10.2, 10.7], "bonds_at_the_saddle": "C–H 1.56 Å", "log10_prefactor": 14.1}, {"step": "CH2CHCHC* → CHCHCHC* + H*", "rev-vdW-DF2": [-0.03, 0.61, 7.8, 8.7, 9.3], "r²SCAN+rVV10": [-0.11, 0.59, 8.1, 8.9, 9.5], "optB88-vdW": [0.13, 0.73, 6.5, 7.6, 8.4], "RPBE": [0.15, 0.76, 6.3, 7.4, 8.2], "bonds_at_the_saddle": "C–H 1.62 Å", "log10_prefactor": 14.1}, {"step": "CHCHCHC* → CCHCHC* + H*", "rev-vdW-DF2": [-0.25, 0.33, 10.8, 11.2, 11.5], "r²SCAN+rVV10": [-0.31, 0.3, 11.0, 11.4, 11.7], "optB88-vdW": [-0.21, 0.38, 10.2, 10.7, 11.1], "RPBE": [-0.23, 0.36, 10.4, 10.9, 11.3], "bonds_at_the_saddle": "C–H 1.57 Å", "log10_prefactor": 14.1}, {"step": "2 H* → H2*, with no saddle by assumption", "times": "3", "note": "Many starts of H2* fell apart as they relaxed on the learned potential PET-MAD, so the simulation lets it split and rejoin with no saddle, beside any path that has one. DFT didn't test that.", "reaction_energy_eV": {"rev-vdW-DF2": 0.57, "r²SCAN+rVV10": 0.62, "optB88-vdW": 0.53, "RPBE": 0.53}}, {"step": "H2* → H2(g)", "times": "3", "rev-vdW-DF2": [0.47, 0.47, 9.4, 10.2, 10.7], "r²SCAN+rVV10": [0.65, 0.65, 7.4, 8.6, 9.3], "optB88-vdW": [0.39, 0.39, 10.3, 10.9, 11.3], "RPBE": [0.22, 0.22, 12.0, 12.3, 12.6], "log10_prefactor": 14.3}, {"step": "Rh* → Rh(s)", "reaction_energy_eV": {"rev-vdW-DF2": -1.55, "r²SCAN+rVV10": -1.62, "optB88-vdW": -1.47, "RPBE": -1.36}}]}, {"dose": "HCHO", "sum": "CCHCHCHC* + CCHCHC* + 2 HCHO(g) → 9/2 C2H2(g) + 2 CO(g)", "steps": [{"step": "CCHCHCHC* → CHCHCHC* + C*", "rev-vdW-DF2": [0.58, 1.68, -4.7, -1.6, 0.5], "r²SCAN+rVV10": [0.44, 1.68, -4.7, -1.7, 0.5], "optB88-vdW": [0.71, 1.69, -4.8, -1.8, 0.4], "RPBE": [0.76, 1.72, -5.2, -2.0, 0.2], "bonds_at_the_saddle": "C–C 2.31 Å", "log10_prefactor": 13.1}, {"step": "HCHO(g) → HCHO*", "times": "2", "rev-vdW-DF2": [-1.13, 0.0, 5.2, 5.1, 5.1], "r²SCAN+rVV10": [-1.4, 0.0, 5.2, 5.1, 5.1], "optB88-vdW": [-1.11, 0.0, 5.2, 5.1, 5.1], "RPBE": [-0.34, 0.0, 3.7, 3.3, 3.1]}, {"step": "HCHO* → HCO* + H*", "times": "2", "rev-vdW-DF2": [-0.52, 0.13, 13.0, 13.0, 13.1], "r²SCAN+rVV10": [-0.57, 0.11, 13.0, 13.1, 13.1], "optB88-vdW": [-0.43, 0.22, 12.1, 12.3, 12.5], "RPBE": [-0.49, 0.14, 13.0, 13.0, 13.1], "bonds_at_the_saddle": "C–H 1.40 Å", "log10_prefactor": 14.2}, {"step": "HCO* → CO* + H*", "times": "2", "rev-vdW-DF2": [-1.08, 0.34, 10.3, 10.8, 11.2], "r²SCAN+rVV10": [-1.15, 0.31, 10.7, 11.2, 11.5], "optB88-vdW": [-1.01, 0.39, 9.8, 10.4, 10.9], "RPBE": [-1.15, 0.35, 10.2, 10.8, 11.2], "bonds_at_the_saddle": "C–H 1.19 Å", "log10_prefactor": 13.9}, {"step": "CCHCHC* + H* → CHCHCHC*", "rev-vdW-DF2": [0.25, 0.58, 7.1, 8.2, 9.0], "r²SCAN+rVV10": [0.31, 0.62, 6.7, 7.8, 8.7], "optB88-vdW": [0.21, 0.58, 7.0, 8.1, 8.9], "RPBE": [0.23, 0.59, 7.0, 8.1, 8.9], "bonds_at_the_saddle": "C–H 1.57 Å", "log10_prefactor": 13.3}, {"step": "CHCHCHC* → CHCHC* + CH*", "times": "2", "rev-vdW-DF2": [0.0, 0.92, 3.6, 5.3, 6.4], "r²SCAN+rVV10": [-0.09, 0.96, 3.2, 4.9, 6.1], "optB88-vdW": [0.0, 0.94, 3.4, 5.1, 6.3], "RPBE": [-0.01, 0.94, 3.5, 5.1, 6.3], "bonds_at_the_saddle": "C–C 1.94 Å", "log10_prefactor": 13.4}, {"step": "CHCHC* → CHC* + CH*", "times": "2", "rev-vdW-DF2": [-0.07, 1.14, 2.0, 4.1, 5.5], "r²SCAN+rVV10": [-0.16, 1.19, 1.5, 3.6, 5.1], "optB88-vdW": [0.0, 1.17, 1.7, 3.8, 5.2], "RPBE": [-0.01, 1.18, 1.6, 3.7, 5.2], "bonds_at_the_saddle": "C–C 2.00 Å", "log10_prefactor": 14.1}, {"step": "CHC* + H* → C2H2*", "times": "2", "rev-vdW-DF2": [-0.27, 0.7, 6.0, 7.3, 8.3], "r²SCAN+rVV10": [-0.17, 0.75, 5.4, 6.8, 7.8], "optB88-vdW": [-0.4, 0.7, 6.0, 7.3, 8.3], "RPBE": [-0.39, 0.7, 6.0, 7.3, 8.2], "bonds_at_the_saddle": "C–H 1.61 Å", "log10_prefactor": 13.5}, {"step": "CO* → CO(g)", "times": "2", "rev-vdW-DF2": [2.1, 2.1, -5.7, -1.9, 0.7], "r²SCAN+rVV10": [2.3, 2.3, -7.8, -3.7, -0.8], "optB88-vdW": [2.0, 2.0, -4.6, -1.0, 1.5], "RPBE": [1.58, 1.58, -0.2, 2.7, 4.6], "log10_prefactor": 16.6}, {"step": "C* + H* → CH*", "rev-vdW-DF2": [-0.28, 0.74, 5.5, 6.9, 7.8], "r²SCAN+rVV10": [-0.17, 0.82, 4.7, 6.2, 7.3], "optB88-vdW": [-0.35, 0.74, 5.5, 6.9, 7.9], "RPBE": [-0.37, 0.73, 5.6, 7.0, 8.0], "bonds_at_the_saddle": "C–H 1.61 Å", "log10_prefactor": 13.4}, {"step": "2 CH* → C2H2*", "times": "5/2", "rev-vdW-DF2": [0.46, 1.14, 0.6, 2.8, 4.3], "r²SCAN+rVV10": [0.57, 1.21, -0.1, 2.1, 3.7], "optB88-vdW": [0.4, 1.13, 0.7, 2.9, 4.4], "RPBE": [0.4, 1.13, 0.8, 2.9, 4.4], "bonds_at_the_saddle": "C–C 2.31 Å", "log10_prefactor": 12.8}, {"step": "C2H2* → C2H2(g)", "times": "9/2", "rev-vdW-DF2": [2.86, 2.86, -13.0, -7.8, -4.2], "r²SCAN+rVV10": [3.15, 3.15, -16.1, -10.4, -6.4], "optB88-vdW": [2.71, 2.71, -11.5, -6.6, -3.1], "RPBE": [2.1, 2.1, -5.0, -1.2, 1.5], "log10_prefactor": 17.3}]}]}, "competing_reactions": {"fastest_steps_of_each_reactant_and_ligand": {"Rh(CH2CHCHCH2)(Cp)*": [{"step": "Rh(CH2CHCHCH2)(Cp)* → Rh(CH2CHCHCH2)* + (Cp)*", "rev-vdW-DF2": [-0.59, 0.0, 12.3, 12.3, 12.3], "r²SCAN+rVV10": [-0.69, 0.0, 12.3, 12.3, 12.3], "optB88-vdW": [-0.6, 0.0, 12.5, 12.5, 12.4], "RPBE": [-0.5, 0.0, 12.6, 12.6, 12.5], "bonds_at_the_saddle": "Rh–C 2.68 Å", "log10_prefactor": 12.3}, {"step": "Rh(CH2CHCHCH2)(Cp)* → Rh(cyclo[CCHCHCHCH])(CH2CHCHCH2)* + H*", "rev-vdW-DF2": [-0.86, 0.54, 8.0, 8.8, 9.4], "r²SCAN+rVV10": [-1.03, 0.54, 7.9, 8.8, 9.3], "optB88-vdW": [-0.76, 0.58, 7.6, 8.4, 9.1], "RPBE": [-0.59, 0.69, 6.4, 7.4, 8.2], "bonds_at_the_saddle": "C–H 1.60 Å", "log10_prefactor": 13.5}, {"step": "Rh(CH2CHCHCH2)(Cp)* → Rh(CH2CHCHCH)(Cp)* + H*", "values": "as above"}, {"step": "Rh(CH2CHCHCH2)(Cp)* → Rh(CH2CHCHCH2)Cp(g)", "rev-vdW-DF2": [2.83, 2.83, -12.5, -7.3, -3.7], "r²SCAN+rVV10": [3.29, 3.29, -17.4, -11.3, -7.1], "optB88-vdW": [2.8, 2.8, -12.2, -7.0, -3.4], "RPBE": [0.57, 0.57, 11.6, 12.6, 13.1], "log10_prefactor": 17.6}], "HCHO*": [{"step": "HCHO* → HCO* + H*", "values": "as above"}, {"step": "HCHO* → HCHO(g)", "rev-vdW-DF2": [1.13, 1.13, 6.0, 7.9, 9.3], "r²SCAN+rVV10": [1.4, 1.4, 3.2, 5.6, 7.3], "optB88-vdW": [1.11, 1.11, 6.2, 8.1, 9.4], "RPBE": [0.34, 0.34, 13.0, 13.1, 13.1], "log10_prefactor": 17.9}, {"step": "HCHO* → CH2* + O*", "rev-vdW-DF2": [-0.33, 1.1, 2.1, 4.1, 5.5], "r²SCAN+rVV10": [-0.43, 1.14, 1.7, 3.7, 5.2], "optB88-vdW": [-0.24, 1.08, 2.3, 4.2, 5.6], "RPBE": [-0.23, 1.13, 1.8, 3.9, 5.3], "bonds_at_the_saddle": "C–O 2.04 Å", "log10_prefactor": 13.8}], "CH2CHCHCH2*": [{"step": "CH2CHCHCH2* → CH2CHCCH2* + H*", "rev-vdW-DF2": [-0.04, 0.43, 9.8, 10.3, 10.7], "r²SCAN+rVV10": [-0.06, 0.43, 9.8, 10.3, 10.7], "optB88-vdW": [0.06, 0.53, 8.7, 9.5, 10.0], "RPBE": [0.1, 0.58, 8.2, 9.0, 9.6], "bonds_at_the_saddle": "C–H 1.61 Å", "log10_prefactor": 14.1}, {"step": "CH2CHCHCH2* → CH2CHCHCH* + H*", "rev-vdW-DF2": [-0.11, 0.5, 8.8, 9.5, 10.0], "r²SCAN+rVV10": [-0.14, 0.5, 8.7, 9.4, 9.9], "optB88-vdW": [-0.01, 0.6, 7.7, 8.6, 9.2], "RPBE": [0.05, 0.65, 7.2, 8.1, 8.8], "bonds_at_the_saddle": "C–H 1.59 Å", "log10_prefactor": 13.8}, {"step": "CH2CHCHCH2* → CH2CHCHCH2(g)", "rev-vdW-DF2": [2.32, 2.32, -6.1, -2.0, 1.0], "r²SCAN+rVV10": [2.73, 2.73, -10.5, -5.5, -2.1], "optB88-vdW": [2.23, 2.23, -5.2, -1.1, 1.7], "RPBE": [0.99, 0.99, 8.0, 9.7, 10.9], "log10_prefactor": 18.4}], "(Cp)*": [{"step": "(Cp)* → cyclo[CCHCHCHCH]* + H*", "values": "as above"}, {"step": "(Cp)* → CHCHCHCHCH*", "rev-vdW-DF2": [0.36, 1.14, 1.6, 3.6, 5.0], "r²SCAN+rVV10": [0.31, 1.17, 1.3, 3.3, 4.8], "optB88-vdW": [0.44, 1.2, 0.9, 3.0, 4.5], "RPBE": [0.47, 1.23, 0.6, 2.8, 4.3], "bonds_at_the_saddle": "C–C 1.99 Å", "log10_prefactor": 13.6}]}, "the_precursor_alone": {"about": "One dose and purge of the precursor on the clean face at 400 °C, in rev-vdW-DF2's simulation.", "gases_given_off_less_taken_up_per_nm2": {"H2(g)": 5.2, "Rh(CH2CHCHCH2)Cp(g)": -1.8, "CpH(g)": 0.04, "CH2CHCHCH2(g)": 0.021}, "left_on_each_nm2": {"CCHCHCHC*": 1.8, "CCHCHC*": 1.7}, "one_of_its_routes": "Rh(CH2CHCHCH2)Cp(g) → Rh(s) + CCHCHCHC* + CCHCHC* + 3 H2(g)", "steps": [{"step": "Rh(CH2CHCHCH2)Cp(g) → Rh(CH2CHCHCH2)(Cp)*", "values": "as above"}, {"step": "Rh(CH2CHCHCH2)(Cp)* → Rh(CH2CHCHCH2)* + (Cp)*", "values": "as above"}, {"step": "(Cp)* → CHCHCHCHCH*", "values": "as above"}, {"step": "Rh(CH2CHCHCH2)* → Rh(CH2CHCHCH)* + H*", "rev-vdW-DF2": [-0.21, 0.44, 9.5, 10.0, 10.4], "r²SCAN+rVV10": [-0.3, 0.39, 10.0, 10.5, 10.8], "optB88-vdW": [-0.1, 0.59, 7.9, 8.7, 9.3], "RPBE": [0.11, 0.63, 7.4, 8.3, 8.9], "bonds_at_the_saddle": "C–H 1.60 Å", "log10_prefactor": 13.9}, {"step": "Rh(CH2CHCHCH)* → Rh* + CH2CHCHCH*", "rev-vdW-DF2": [0.23, 0.53, 7.6, 8.6, 9.2], "r²SCAN+rVV10": [0.28, 0.53, 7.5, 8.5, 9.2], "optB88-vdW": [0.24, 0.55, 7.3, 8.3, 9.0], "RPBE": [0.22, 0.6, 6.8, 7.9, 8.6], "bonds_at_the_saddle": "Rh–C 2.73 Å", "log10_prefactor": 13.2}, {"step": "CHCHCHCHCH* → CHCHCHCHC* + H*", "rev-vdW-DF2": [-0.25, 0.33, 10.6, 11.1, 11.4], "r²SCAN+rVV10": [-0.31, 0.31, 10.8, 11.2, 11.5], "optB88-vdW": [-0.2, 0.38, 10.0, 10.6, 11.0], "RPBE": [-0.22, 0.37, 10.2, 10.7, 11.1], "bonds_at_the_saddle": "C–H 1.57 Å", "log10_prefactor": 13.9}, {"step": "CHCHCHCHC* → CCHCHCHC* + H*", "values": "as above"}, {"step": "CH2CHCHCH* → CH2CHCHC* + H*", "values": "as above"}, {"step": "CH2CHCHC* → CHCHCHC* + H*", "values": "as above"}, {"step": "CHCHCHC* → CCHCHC* + H*", "values": "as above"}, {"step": "2 H* → H2*, with no saddle by assumption", "times": "3", "values": "as above"}, {"step": "H2* → H2(g)", "times": "3", "values": "as above"}, {"step": "Rh* → Rh(s)", "values": "as above"}]}, "by_thermodynamics": {"about": "Each reactant's most favourable overall reaction by itself or with the film, whatever its rate, among the calculated solids and this network's gases, by rev-vdW-DF2's free energy at 300 °C.", "Rh(CH2CHCHCH2)Cp": {"reaction": "Rh(CH2CHCHCH2)Cp(g) → Rh(s) + 25/4 C(s) + 11/4 CH4(g)", "electronic energy, and free energy at 200, 300 and 400 °C with each gas at 1 bar, in eV": {"rev-vdW-DF2": [-4.74, -5.7, -5.88, -6.05], "r²SCAN+rVV10": [-4.87, -5.83, -6.01, -6.18], "optB88-vdW": [-4.88, -5.84, -6.02, -6.19], "RPBE": [-3.77, -4.73, -4.91, -5.08]}, "agreement": "The functionals agree on the sign at 300 °C, where they differ by up to 1.11 eV, or 19% of its mean size."}, "HCHO": {"reaction": "HCHO(g) → 1/2 CO2(g) + 1/2 CH4(g)", "electronic energy, and free energy at 200, 300 and 400 °C with each gas at 1 bar, in eV": {"rev-vdW-DF2": [-1.35, -1.21, -1.19, -1.17], "r²SCAN+rVV10": [-1.45, -1.31, -1.29, -1.28], "optB88-vdW": [-1.33, -1.19, -1.17, -1.15], "RPBE": [-1.36, -1.22, -1.21, -1.19]}, "agreement": "The functionals agree on the sign at 300 °C, where they differ by up to 0.12 eV, or 10% of its mean size."}}, "decomposition_in_the_gas": {"method": "Single points in Gaussian bases in our DFT code, on PBE0-D3(BJ) structures, for the single steps that a search with the learned potential OrbMol-v2 found likeliest. Saddles have transition-state theory's rates, and bonds that break without one a ceiling, from rejoining at every collision. The rates are for 10 Pa of the vapour in 100 Pa of N2, and are forward ones alone, so less is lost where the products rejoin. Surfaces, chains and routes of several steps aren't counted, and can be far faster. Against 5 measured rates of silanes' and aluminium alkyls' eliminations at high pressure, the rates were off by a mean factor of 18.1 in ωB97M-V, 19.8 in PBE0-D3(BJ) and 86.0 in r²SCAN-D4. As free-energy barriers, in ωB97M-V, 8 differences between them of over 0.2 eV (0.68 on average) were 29% off, and 100% had the right sign. So ωB97M-V missed our pass mark (tenfold, with differences under 50% off and 85% right in sign). No transition metal's rate was checked, nor the slowing at low pressure. These rates aren't in the simulation.", "Rh(CH2CHCHCH2)Cp": {"fastest_at_400_°C": "Rh(CH2CHCHCH2)Cp → RhCp + CH2CHCHCH2", "doubts": ["Some of these results are doubtful; see the notes after them."], "log10 of a ceiling on the calculated channels' forward rate per second at 200, 300 and 400 °C": {"ωB97M-V": [-13.3, -7.4, -3.3], "PBE0-D3(BJ)": [-15.5, -9.2, -4.9], "r²SCAN-D4": [-17.8, -11.2, -6.5], "ωB97M(2)": [-20.0, -13.0, -8.1], "CCSD(T)": [-18.4, -11.7, -6.9]}, "notes_on_the_results": {"doubts": ["The fastest channel, Rh(CH2CHCHCH2)Cp → RhCp + CH2CHCHCH2, needs a change of spin, so its real rate may be lower by many powers of ten.", "ωB97M-V's energy of Rh(CH2CHCHCH2)Cp → RhCp + CH2CHCHCH2 is 47 kJ/mol below CCSD(T)'s 361 (both electronic), so the main value is unsure."]}}, "HCHO": {"fastest_at_400_°C": "HCHO → CO + H2", "log10 of the calculated channels' forward rate per second at 200, 300 and 400 °C": {"ωB97M-V": [-27.2, -20.6, -16.0], "PBE0-D3(BJ)": [-26.6, -20.1, -15.5], "r²SCAN-D4": [-25.1, -18.9, -14.5], "ωB97M(2)": [-28.1, -21.3, -16.5], "CCSD(T)": [-27.1, -20.5, -15.9]}}}}, "simulated_growth": {"about": "Simulated every 25 °C. Growth is the metal's atoms a nm² in the last cycle, and counts from 0.15. It's unlimited, as in chemical vapour deposition, if it's over 30 or if a dose of the precursor by itself still deposits over a quarter as much after 200 to 1,900 s of it, on the shared steps, which lack any traps or routes that this cycle's add. That deposit may then still be changing, by tenfold or more. What one reactant deposits otherwise is named at about that share, and etching is a net loss of the metal. Such rates assume an endless supply of gas. Self-limited growth needn't be saturated, since the cycle may clear the residues that stop a reactant by itself. A window is where growth is self-limited, the metal's share of the deposit is within 9 at.% of the film's, the precursor doesn't go on depositing with its residues, and no foreign solid is named. One is named only if it's favoured at the end of every dose (in unlimited growth, of the precursor's), among the elements and the incomplete set of compounds, nearly all binary, that were calculated. The face also has to hold over one atom a nm² of each of its foreign elements, even if only in whole ligands, so a solid may be favoured within a window too. Of several, the one that gains most for each of its atoms is named, though another may be more stable. Wherever growth passed those tests as self-limited, up to five cycles were also run with the precursor's dose 100 times as long, and likewise with that of any co-reactant with Al or Zn. The precursor's part of a deposit is its metal, and that co-reactant's is all the rest. Unless that part was then under 4.5 atoms a nm², or under 7.5 times the usual growth, whole runs followed with the dose 10 and 100 times as long, and one that swings gives its mean. A rise from one length to the next is steep if each usual dose's length adds over 0.15 atoms a nm², and over a quarter of the usual growth. Growth doesn't count as self-limited where that part passes 45 atoms a nm² (80 for the precursor on a metal, with a co-reactant of Si or B, or with one of Al or Zn where the precursor alone deposits under 0.15) with or after a steep rise, even if it then levels off. Where the hundredfold dose gave under 45, but over 13.5 and over 22.5 times the usual growth, a dose 1,000 times as long was run too, which counts only if its own rise is steep. All those runs start from the clean face, which a longer dose can poison sooner, so a rise can be missed. The amounts are given up to 400 °C, and not for the further runs. All four functionals put every checked deposition from a halide, a carbonyl or RuO4 too far uphill, by about half of its enthalpy's mean size, so a lack of growth, or etching, may be false even where they agree.", "doubt": "As the precursor lands, a ligand already lets go of much of its hold on the metal, so its binding includes that, and its first barriers aren't those of the whole molecule. Whether a search finds such a form is partly chance, and can make similar precursors' binding differ by over 2 eV. The precursor's carbon has no sink in the model's main runs, so any that stays shuts the face, and limits the growth by assumption. A lack of deposition by the precursor alone, or a window's upper end, is therefore no sign that it's stable. In the other limit, if its carbon can also become graphite with no barrier, which may be too easy, the precursor alone first goes on depositing at 450 °C in rev-vdW-DF2. Only bare C atoms and chains become graphite, so any other fragments can jam the face, and delay that by over 100 K.", "rev-vdW-DF2": {"outcomes": {"50 to 400 °C": "no growth of Rh, with solid C favoured", "425 to 500 °C": "self-limited growth, with solid C favoured", "525 to 650 °C": "unlimited growth, with solid C favoured"}, "°C": [100, 150, 200, 250, 300, 350, 400], "Rh in a cycle": [0, 0, 0, 0, 0, 0, 0.084], "Rh from the precursor alone, with no sink for its carbon": [0, 0, 0, 0, 0, 0, 0.0073], "Rh from the precursor alone, if its residues can form solids, and its carbon graphite, with no barrier": [0, 0, 0, 0, 0.0086, 0, 0], "C left in broken ligands by its first dose": [12, 13, 14, 15, 15, 16, 16], "at_400_°C_where_the_cycles_give_no_growth": {"left_on_each_nm2": {"CCHCHCHC*": 3.8}, "most_limiting_step": "CCHCHCHC* → CHCHCHC* + C*, in the dose and purge of HCHO. Its barrier on the bare face is 1.68 eV. Made ten times faster both ways, it raises the growth a few cycles later from 0.084 to 0.14, the most of 32 tried that pile up no residue. Over the last 20 of 200 more cycles the mean growth is 0.15 with that haste, and 0.084 without."}}, "r²SCAN+rVV10": {"outcomes": {"50 to 375 °C": "no growth of Rh, with solid C favoured", "400 to 575 °C": "self-limited growth, with solid C favoured", "600 to 650 °C": "unlimited growth, with solid C favoured"}, "°C": [100, 150, 200, 250, 300, 350, 400], "Rh in a cycle": [0, 0, 0, 0, 0, 0.021, 0.29], "Rh from the precursor alone, with no sink for its carbon": [0, 0, 0, 0, 0, 0, 0], "Rh from the precursor alone, if its residues can form solids, and its carbon graphite, with no barrier": [0, 0, 0, 0, 0.011, 0, 0], "C left in broken ligands by its first dose": [15, 15, 15, 16, 17, 17, 18], "at_375_°C_where_the_cycles_give_no_growth": {"left_on_each_nm2": {"CCHCHCHC*": 3.8}, "most_limiting_step": "CHCHCHCHCH* → (Cp)*, in the dose and purge of HCHO. Its barrier on the bare face is 0.86 eV. Made ten times faster both ways, it raises the growth a few cycles later from 0.1 to 0.96, the most of 28 tried that pile up no residue. Over the last 20 of 200 more cycles the mean growth is 0.96 with that haste, and 0.1 without."}}, "optB88-vdW": {"outcomes": {"50 to 425 °C": "no growth of Rh, with solid C favoured", "450 °C": "self-limited growth, with solid C favoured", "475 to 650 °C": "unlimited growth, with solid C favoured"}, "°C": [100, 150, 200, 250, 300, 350, 400], "Rh in a cycle": [0.037, 0, 0, 0, 0, 0, 0.1], "Rh from the precursor alone, with no sink for its carbon": [0.015, 0, 0, 0, 0, 0, 0.0091], "Rh from the precursor alone, if its residues can form solids, and its carbon graphite, with no barrier": [0.015, 0, 0, 0, 0.0079, 0, 0], "still_changing_in_the_last_cycle": "125 and 250 to 275 °C", "earlier_cycles_that_did_grow_where_the_last_doesn't,_if_ten_or_more": {"125 °C": 14}, "C left in broken ligands by its first dose": [7.2, 12, 13, 14, 14, 14, 14], "at_400_°C_where_the_cycles_give_no_growth": {"left_on_each_nm2": {"CCHCHCHC*": 2.8, "CCHCHC*": 0.17}, "most_limiting_step": "C2H2* → C2H2(g), in the dose and purge of HCHO. Its barrier on the bare face is 2.71 eV. Made ten times faster both ways, it raises the growth a few cycles later from 0.1 to 0.32, the most of 33 tried that pile up no residue. Over the last 20 of 200 more cycles the mean growth is 0.32 with that haste, and 0.1 without."}}, "RPBE": {"outcomes": {"50 to 550 °C": "no growth of Rh, with solid C favoured", "575 to 650 °C": "self-limited growth, with solid C favoured"}, "°C": [100, 150, 200, 250, 300, 350, 400], "Rh in a cycle": [0, 0, 0, 0, 0, 0.011, 0.02], "Rh from the precursor alone, with no sink for its carbon": [0, 0, 0, 0, 0, 0, 0], "Rh from the precursor alone, if its residues can form solids, and its carbon graphite, with no barrier": [0, 0, 0, 0.0086, 0, 0.059, 1.7], "C left in broken ligands by its first dose": [4.3, 8.5, 9.8, 11, 10, 8.9, 7.5], "at_400_°C_where_the_cycles_give_no_growth": {"left_on_each_nm2": {"C*": 3.8, "CCHCHCHC*": 0.12, "C2*": 0.069}, "most_limiting_step": "C2H2* → C2H2(g), in the dose and purge of HCHO. Its barrier on the bare face is 2.10 eV. Made ten times faster both ways, it raises the growth a few cycles later from 0.02 to 0.12, the most of 22 tried that pile up no residue. Over the last 20 of 200 more cycles the mean growth is 0.12 with that haste, and 0.02 without."}}, "rev-vdW-DF2, if every adsorbate crowds every other": {"50 to 400 °C": "no growth of Rh, with solid C favoured", "425 to 500 °C": "self-limited growth, with solid C favoured", "525 to 650 °C": "unlimited growth, with solid C favoured"}}, "one_simulated_cycle": {"about": "Cycle 16 of rev-vdW-DF2's simulation at 425 °C, on each nm². Only the largest amounts are given.", "doses": [{"dose": "Rh(CH2CHCHCH2)Cp", "gases_given_off_less_taken_up": {"H2(g)": 0.66, "Rh(CH2CHCHCH2)Cp(g)": -0.23, "CH2CHCHCH2(g)": 0.018, "C2H2(g)": 0.0081}, "left_after_its_purge": {"CCHCHCHC*": 2.7, "CCHCHC*": 0.74}}, {"dose": "HCHO", "gases_given_off_less_taken_up": {"HCHO(g)": -150000, "CO(g)": 150000, "H2(g)": 150000, "C2H2(g)": 0.99, "CO2(g)": 0.061, "CpH(g)": 0.018}, "left_after_its_purge": {"CCHCHCHC*": 2.5, "CCHCHC*": 0.48, "C*": 0.061}}]}, "simulated_window_up_to_400_°C": {"rev-vdW-DF2": "none", "r²SCAN+rVV10": "none", "optB88-vdW": "none", "RPBE": "none", "agreement": "No functional has one.", "rev-vdW-DF2, if every adsorbate crowds every other": "none", "self-limited growth, without the window's other conditions": {"rev-vdW-DF2": "none", "r²SCAN+rVV10": "400 °C", "optB88-vdW": "none", "RPBE": "none"}}}